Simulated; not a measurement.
{"formula": "CaHfS3", "space_group": "Pnma", "property": "doping limits", "method": {"name": "r²SCAN supercells of the charged native defects, at one k-point, corrected for their size, and set against HSE06's band edges", "program": "VASP 6.6.1, with our DFT code for the band edges and the permittivity, and pydefect 0.10.1 for the correction", "known_error": "Where two crystals' limits differed by 0.75 eV or more, the one with the lower value had reached the higher measured carrier density in 26 of 26 p-type pairs, mostly against three oxides, and 36 of 47 n-type ones, and in wide gaps the limits can be too hopeful by 0.7 eV or more."}, "notes": ["The limits are from vacancies of Ca, Hf and S; interstitial Ca, Hf and S; the antisites S on Ca, S on Hf, Ca on S, Hf on S, Hf on Ca and Ca on Hf. Net charges are in brackets, with any spin. With its electrons paired, each is taken at its usual charges, or, if it has none, at growing charges of both signs, up to one that is too great for it, and beyond 4 only as far as its ions' full charges lead. Unpaired electrons are tried where one of those states has a level for them. A listed state needn't be the defect's stable one anywhere in the gap, and at a high charge may include carriers that the host traps beside it. The supercell has 60 atoms, and its images lie 9.6 Å apart. There, at one mean-value k-point, away from Γ, VASP relaxed 96 defect structures with PBEsol, and then, with r²SCAN, each defect's best at each charge that it held. A relaxation stops, often at its first step in the second functional, once it is predicted to gain under 4 meV more in the first or 8 meV in the second, and that gain is counted. One that runs out of steps may have up to 50 meV left. The size correction (after Kumagai and Oba) uses a static permittivity of 32 to 34 by axis.", "A limit is the Fermi level at which the first of these native defects costs nothing, and says nothing of whether a dopant dissolves or is shallow.", "The remaining notes are on the crystal's structure and ground state.", "The gap in r²SCAN is typically 20 to 30% too narrow, by our tests."], "caution": "Some of these results are doubtful; see the notes after them.", "structure": {"cell": {"a": 6.999, "b": 9.562, "c": 6.533}, "sites": [["Ca", "4c", 0.0908, 0.25, 0.4681], ["Hf", "4a", 0, 0, 0], ["S", "4c", 0.4672, 0.25, 0.622], ["S", "8d", 0.1911, 0.5616, 0.6841]], "relaxed_in": "r²SCAN", "starting_structure": "a calculated one from the Materials Project"}, "values": {"host_band_gap_eV": 2.34, "p_type_limit_above_valence_band_eV": 0.63, "n_type_limit_below_conduction_band_eV": -0.25, "growth_for_these_limits": "the best for each doping"}, "ground_state": {"method": "r²SCAN", "program": "our DFT code", "energy_above_hull_meV_per_atom": 30, "magnetic_order": "none"}, "notes_on_the_results": {"notes": ["Aligned by the mean electrostatic potential, HSE06's valence-band top lies 0.33 eV below r²SCAN's, and its conduction-band bottom 0.17 eV above r²SCAN's, whose gap is 1.85 eV with the supercell's settings. These values leave out spin–orbit coupling, which narrows the ground state's gap by 0.06 eV. The chemical potentials are bounded by the crystal's competing phases, calculated in our DFT code with r²SCAN at 0 K. Any lower form of its own formula is ignored. These energies put the crystal 30 meV per atom above its competing phases of other formulas, which is within the functional's error, so it is taken as level with them, which narrows the chemical potentials' range or fixes them.", "p-type limit: 0.63 eV, counted from the valence-band top into the gap. With the Fermi level there, Hf on Ca (2+) costs nothing. This is with chemical potentials, counted from the elements at 0 K, of −4.87 eV for Ca, −5.27 eV for Hf and −0.07 eV for S, in equilibrium with solid HfS₂ from the Materials Project, solid Ca₆HfS₈ (structure by analogy) and solid HfS₃ from the Materials Project. The limit depends on how stable solid Ca₆HfS₈ really is, for which only a predicted structure was used.", "In that growth, with the Fermi level at the valence-band top, the formation energies, in the order in which the donors would pin it, are −1.26 eV for Hf on Ca (2+), −0.69 eV for interstitial Hf (4+), −0.01 eV for the S vacancy (2+), 0.77 eV for Hf on S (6+), 0.60 eV for S on Ca (4+), 1.17 eV for Ca on S (4+), 0.92 eV for interstitial Hf (3+, spin 1/2), 1.69 eV for Hf on S (5+, spin 1/2), 1.39 eV for S on Ca (3+, spin 1/2), 0.95 eV for interstitial Ca (2+), 0.99 eV for S on Ca (2+), 2.18 eV for S on Hf (4+, spin 1), 1.71 eV for S on Hf (3+, spin 1/2), 3.00 eV for Hf on S (4+, spin 1), 2.68 eV for Ca on S (3+, spin 1/2), 0.96 eV for Hf on Ca (+, spin 1/2), 3.02 eV for S on Hf (2+, spin 1), 4.54 eV for Hf on S (3+, spin 1/2), 1.64 eV for S on Ca (+, spin 1/2), 4.75 eV for Ca on S (2+, spin 1), 2.68 eV for S on Hf (+, spin 1/2), 6.36 eV for Hf on S (2+, spin 1), 7.36 eV for Ca on S (+, spin 1/2) and 8.53 eV for Hf on S (+, spin 1/2). Where a defect costs more at a greater charge, by these energies it never takes that charge with the Fermi level in the gap. Hf on Ca (2+) has 8 S at 2.59 to 3.36 Å, where Ca had 8 S at 2.81 to 3.37 Å.", "n-type limit: −0.25 eV, counted from the conduction-band bottom into the gap, and so inside the band. Only with the Fermi level there would the Ca vacancy (2−) and Ca on Hf (2−) cost nothing. By HSE06's edges that is too near the edge to tell whether n-type doping is hindered. This is with chemical potentials, counted from the elements at 0 K, of −3.09 eV for Ca, −1.71 eV for Hf and −1.85 eV for S, in equilibrium with solid HfS₂ from the Materials Project, solid Ca₆HfS₈ (structure by analogy) and solid CaHf₄S₈ (structure by analogy). The limit depends on how stable solid CaHf₄S₈ really is, for which only a predicted structure was used.", "In that growth, with the Fermi level at the conduction-band bottom, the formation energies, in the order in which the acceptors would pin it, are 0.50 eV for the Ca vacancy (2−), 0.50 eV for Ca on Hf (2−), 1.21 eV for the Hf vacancy (4−), 2.74 eV for the Hf vacancy (3−, spin 1/2), 4.36 eV for S on Hf (4−), 2.65 eV for interstitial S (2−), 3.25 eV for S on Ca (2−), 5.63 eV for S on Hf (3−, spin 1/2), 2.90 eV for the Ca vacancy (−, spin 1/2), 5.82 eV for S on Hf (2−), 2.91 eV for Ca on Hf (−, spin 1/2), 3.50 eV for interstitial S (−, spin 1/2), 4.88 eV for S on Ca (−, spin 1/2) and 6.83 eV for S on Hf (−, spin 1/2). Around the Ca vacancy (2−), its 8 nearest S (at first 2.81 to 3.37 Å away) move by up to 0.2 Å outwards and 0.1 Å inwards.", "S on Hf (5+) is left out, since it doesn't hold that charge here, and takes electrons from the valence band or from distant atoms. The S vacancy (2−), the S vacancy (−), S on Ca (4−), S on Ca (3−), S on Hf (6−), S on Hf (5−), Ca on S (2−), Ca on S (−), Hf on S (2−) and Hf on S (−) are left out, since each doesn't hold that charge here, and gives electrons to the conduction band or to distant atoms. Whether a defect holds a charge was tested only in PBEsol or r²SCAN, so a state that is left out might be held with the Fermi level between r²SCAN's band edge and HSE06's. The n-type limit lies beyond r²SCAN's own band edge, so such a state could pin the Fermi level sooner. A hole or an electron in a wide orbital that is made of a band's own states is taken to move with that band's edge from r²SCAN to HSE06. The formation energies above include that change, which is 0.33 eV for S on Ca (3+, spin 1/2), 0.66 eV for S on Hf (2+, spin 1), 0.33 eV for S on Hf (4+, spin 1), 0.33 eV for S on Hf (+, spin 1/2), 0.33 eV for Ca on S (+, spin 1/2), 0.33 eV for the Ca vacancy (−, spin 1/2) and 0.33 eV for Ca on Hf (−, spin 1/2)."]}, "run_times": {"this_property": ["Our DFT code, r²SCAN single point (20 atoms, 24 k-points): 15 s on 4 vCPUs (AMD EPYC).", "Our DFT code, HSE06 single point with band energies (20 atoms, 24 k-points, bands at 4 k-points): 3.3 min on 16 vCPUs (AMD EPYC).", "Our DFT code, r²SCAN single point with band energies (20 atoms, 54 k-points, bands at 4 k-points): 21 s on 4 vCPUs (AMD EPYC).", "Our DFT code, r²SCAN DFPT Γ-point phonons, permittivity and Born charges with their ground state (20 atoms, 36 k-points, further k-points of its own for the field's response): 2.5 min on 16 vCPUs (AMD EPYC).", "pydefect, finite-size charge corrections, 140 runs: 2 to 3 s each on 4 vCPUs (AMD EPYC), summing to 5.8 min.", "Its runs, timed or not, include those on the perfect crystal, and any on an element, but not those behind its hull of competing phases."]}}